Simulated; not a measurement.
{"material": "AlN with Sc on 8.33% of the cation sites, as a (0001) film at +1% biaxial strain", "wanted": "its permittivity, stiffness and piezoelectric constants", "series": ["AlN with 4 Sc on cation sites, in a cell of 48 formula units, as a film: the strain changes", "AlN with 4 X on cation sites, in a cell of 48 formula units, as a film at +1% strain: the element X changes", "AlN with n Sc on cation sites, in a cell of 48 formula units, as a film at +1% strain: the number n changes"], "method": "Plane-wave PAW DFT in our DFT code, at 0 K, in a neutral periodic cell of 48 formula units, Al44Sc4N48, with a smooth cutoff centred at 570 eV (510 in HSE06). Structures were searched with the learned potential PET-MAD, and relaxed on the forces of r²SCAN+rVV10. The cations are in one fixed quasi-random arrangement. The film is a bulk cell with no surfaces, whose plane is held at this strain from the same composition's stress-free wurtzite phase (positive is tensile). Its height is free. Values in r²SCAN, PBEsol and LDA are each relaxed again in that functional, on its own lattice. Gaps are between the last filled and the first empty level on four k-points that include Γ, after a search for lower electronic states, and HSE06's are on the r²SCAN+rVV10 structures. Optical permittivities and Born charges are by perturbation theory, on k-points that our DFT code refines. The ions' harmonic response, the stiffness and the Berry phases are by finite differences on the k-point (¼, ¼, ¼).", "definitions": "Permittivities are relative and at fixed strain, stiffnesses are at fixed field, and piezoelectric constants are the proper ones. All are those of one domain, with no part from moving walls, hopping defects or a change of phase. Axis 3 is c, from a cation to the anion that it bonds along c, and the tensors are averaged about it. d33f = e33/C33 and e31f = e31 − e33·C13/C33 are a clamped film's, kt² = e33²/(e33² + ε₀·ε33·C33), and the sound speed is the longitudinal one at open circuit. Stiffnesses are the slopes of the stress in the strained state, and C13 is that of σ3. The effective polar frequency is that at which one vibration with all the Born charges' strength would give the ions' part of the permittivity. The shifts are means along axis 3, for a field or a strain along it, and linearity is tested only there. Coordinations are Hoppe's effective ones.", "known_errors": ["Mean errors of r²SCAN+rVV10 against measurements at room temperature, with marks that were set beforehand: undoped wurtzites' stiffness, 5% on 15 values (mark 10%); undoped wurtzites' piezoelectric constants, 17% on 6 values (mark 20%); undoped wurtzites' static permittivity, 8% on 5 values (mark 15%); AlScN's stiffness, 5% on 14 values (mark 10%) and 8% on 6 changes with doping (mark 50%); AlScN's piezoelectric constants e, 10% on 11 values (mark 20%) and 22% on 2 changes with doping (mark 50%); AlScN's piezoelectric constants d, 13% on 7 values (mark 30%); d33 in wurtzite alloys other than AlScN, 57% on 4 values (mark 30%), which misses; their gain in d33, 37% on 6 changes with doping (mark 50%); AlN alloys' coupling, 36% on 7 values (mark 30%) and 65% on 2 changes with doping (mark 50%), which misses; AlN alloys' sound speed, 6% on 5 values (mark 7%) and 20% on 3 changes with doping (mark 50%); AlN alloys' static permittivity, 19% on 8 values (mark 20%); wurtzites' optical permittivity, 12% on 11 values (mark 10%) and 37% on 5 changes with doping (mark 50%), which misses.", "For AlN and its alloys alone, the sizes were off by these amounts: static permittivity −35 to +15% (9 values); constants e −13 to +24% (14 values); constants d −22 to +28% (9 values); coupling −4 to +94% (7 values); stiffness −16 to +14% (19 values); optical permittivity −6 to −3% (3 values).", "Most alloys' measured values are films' or resonators', and laboratories differ by up to about half, so that error may not all be the method's. Strained films, GaN's piezoelectric constants and hosts other than AlN, GaN and ZnO weren't checked against measurements.", "Against denser k-meshes, in three alloys, the semilocal permittivities, stiffnesses and e33 moved by 0.2% at most, and the shears' e by under 2%.", "In 8 polar cells VASP, along our DFT code's patterns of shifts, differed on average by 12.6% in the ions' part of ε33, 1.2% in e33 and 0.3% in C33.", "In 12 nitride alloys, the standard deviation between two or three quasi-random arrangements was 0 to 8% in e33, 1 to 12% in d33f and 0 to 5% in ε33."], "phases": {"wurtzite": {"static_permittivity_33": {"r²SCAN+rVV10": 10.29, "r²SCAN": 10.31, "PBEsol": 11.04, "LDA": 10.77}, "static_permittivity_11": {"r²SCAN+rVV10": 8.34, "r²SCAN": 8.37, "PBEsol": 8.86, "LDA": 8.66}, "optical_permittivity_33": {"r²SCAN+rVV10": 4.61, "r²SCAN": 4.59, "PBEsol": 5.03, "LDA": 4.93}, "optical_permittivity_11": {"r²SCAN+rVV10": 4.42, "r²SCAN": 4.4, "PBEsol": 4.79, "LDA": 4.7}, "e33_C_per_m2": {"r²SCAN+rVV10": 1.99, "r²SCAN": 1.92, "PBEsol": 2.08, "LDA": 2.16}, "e31_C_per_m2": {"r²SCAN+rVV10": -0.6, "r²SCAN": -0.57, "PBEsol": -0.63, "LDA": -0.66}, "e15_C_per_m2": {"r²SCAN+rVV10": -0.23, "r²SCAN": -0.22, "PBEsol": -0.25, "LDA": -0.27}, "d33f_pm_per_V": {"r²SCAN+rVV10": 6.57, "r²SCAN": 6.34, "PBEsol": 7.58, "LDA": 7.58}, "e31f_C_per_m2": {"r²SCAN+rVV10": -1.36, "r²SCAN": -1.28, "PBEsol": -1.5, "LDA": -1.59}, "thickness_coupling_kt2_percent": {"r²SCAN+rVV10": 12.5, "r²SCAN": 11.8, "PBEsol": 13.9, "LDA": 14.7}, "C33_GPa": {"r²SCAN+rVV10": 302, "r²SCAN": 303, "PBEsol": 275, "LDA": 285}, "C11_GPa": {"r²SCAN+rVV10": 363, "r²SCAN": 361, "PBEsol": 338, "LDA": 354}, "C12_GPa": {"r²SCAN+rVV10": 132, "r²SCAN": 129, "PBEsol": 128, "LDA": 137}, "C13_GPa": {"r²SCAN+rVV10": 116, "r²SCAN": 113, "PBEsol": 115, "LDA": 122}, "C44_GPa": {"r²SCAN+rVV10": 121, "r²SCAN": 121, "PBEsol": 111, "LDA": 115}, "sound_speed_along_c_km_per_s": {"r²SCAN+rVV10": 10.27, "r²SCAN": 10.27, "PBEsol": 9.91, "LDA": 10.02}, "gap_eV": {"r²SCAN+rVV10": 4.5, "r²SCAN": 4.52, "PBEsol": 3.81, "LDA": 3.95, "HSE06": 5.27}, "lattice_constants_A": {"r²SCAN+rVV10": [3.173, 4.95], "r²SCAN": [3.177, 4.959], "PBEsol": [3.182, 4.953], "LDA": [3.157, 4.911]}, "what_explains_them_in_r²SCAN+rVV10": {"c_over_a": 1.56, "mean_u": 0.3876, "least_and_most_buckling_of_a_column_A": [0.45, 0.59], "volume_per_cation_site_A3": 21.58, "density_g_per_cm3": 3.269, "by_element": {"Al": {"coordination": 4.0, "bond_A": 1.903, "bader_charge_e": 2.5, "born_charge_11_33_e": [2.56, 2.72], "shift_against_N_pm_per_MV_per_cm": 0.23, "shift_against_N_pm_per_percent_of_strain": 1.02}, "Sc": {"coordination": 4.0, "bond_A": 2.066, "bader_charge_e": 1.89, "born_charge_11_33_e": [2.92, 3.2], "shift_against_N_pm_per_MV_per_cm": 0.39, "shift_against_N_pm_per_percent_of_strain": 2.6}, "N": {"coordination": 3.9, "bond_A": 1.911, "bader_charge_e": -2.45, "born_charge_11_33_e": [-2.59, -2.76]}}, "mean_stress_in_the_plane_GPa": 4.2, "effective_polar_frequency_11_33_per_cm": [646, 572], "ions'_part_of_the_permittivity_33": {"linear": 5.68, "between fields of ±1 MV/cm": 5.68}, "with_the_ions_clamped": {"e33_C_per_m2": -0.41, "C33_GPa": 424}, "ions'_part_of_e33_C_per_m2": {"linear": 2.39, "between strains of ±0.5%": 2.39}}}}, "changes": {"from": "AlN with Sc on 8.33% of the cation sites, as a (0001) film at 0% biaxial strain", "the wurtzite phase's static permittivity along c": {"r²SCAN+rVV10": 0.31, "r²SCAN": 0.3, "PBEsol": 0.37, "LDA": 0.36, "methods_agree_on_the_sign": "yes"}, "the wurtzite phase's e33, in C/m²": {"r²SCAN+rVV10": 0.24, "r²SCAN": 0.23, "PBEsol": 0.25, "LDA": 0.26, "methods_agree_on_the_sign": "yes"}, "the wurtzite phase's d33 with its plane clamped, in pm/V": {"r²SCAN+rVV10": 1.27, "r²SCAN": 1.22, "PBEsol": 1.54, "LDA": 1.53, "methods_agree_on_the_sign": "yes"}, "the wurtzite phase's thickness coupling kt², in %": {"r²SCAN+rVV10": 3.0, "r²SCAN": 2.9, "PBEsol": 3.5, "LDA": 3.6, "methods_agree_on_the_sign": "yes"}, "the wurtzite phase's C33, in GPa": {"r²SCAN+rVV10": -28, "r²SCAN": -28, "PBEsol": -28, "LDA": -30, "methods_agree_on_the_sign": "yes"}}, "r²SCAN+rVV10_structure_of_the_wurtzite_phase": {"cell_A": [[9.519, 0.0, 0.0], [0.0, 10.992, 0.0], [0.0, 0.0, 9.899]], "fractional_positions": {"Al": "0.9995 0.0015 0.0003; 0.1656 0.2501 0.9996; 0.0008 0.1665 0.2510; 0.1603 0.4150 0.2482; 0.9958 0.9997 0.5014; 0.1621 0.2512 0.5012; 0.9998 0.1670 0.7503; 0.1636 0.4178 0.7528; 0.9990 0.5005 0.0001; 0.1651 0.7497 0.0003; 0.0022 0.6669 0.2511; 0.1612 0.9156 0.2476; 0.9953 0.4987 0.5016; 0.1614 0.7524 0.5014; 0.0002 0.6662 0.7501; 0.1644 0.9168 0.7539; 0.3326 0.0001 0.0029; 0.5004 0.2480 0.0027; 0.3310 0.1706 0.2485; 0.5044 0.4106 0.2510; 0.5044 0.2458 0.4986; 0.3318 0.1630 0.7527; 0.3324 0.5007 0.0061; 0.4968 0.7521 0.9971; 0.3302 0.6742 0.2492; 0.5019 0.9185 0.2482; 0.5042 0.7522 0.5039; 0.3295 0.6697 0.7515; 0.5005 0.9174 0.7528; 0.6680 0.0001 0.0001; 0.8341 0.2491 0.0007; 0.6687 0.1646 0.2501; 0.8354 0.4122 0.2508; 0.6719 0.9984 0.5010; 0.8334 0.2490 0.5002; 0.6684 0.1623 0.7507; 0.8372 0.4160 0.7514; 0.6682 0.4962 0.0004; 0.8380 0.7525 0.9988; 0.8368 0.9196 0.2506; 0.6749 0.5001 0.5021; 0.8345 0.7506 0.5029; 0.6704 0.6692 0.7528; 0.8350 0.9172 0.7512", "Sc": "0.3323 0.9995 0.4909; 0.4996 0.4153 0.7438; 0.3298 0.5024 0.4845; 0.6671 0.6673 0.2416", "N": "0.0000 0.0032 0.1914; 0.1647 0.2505 0.1906; 0.9989 0.1647 0.4441; 0.1486 0.4108 0.4376; 0.0000 0.0011 0.6942; 0.1669 0.2505 0.6949; 0.0000 0.1670 0.9421; 0.1666 0.4173 0.9465; 0.9975 0.5011 0.1916; 0.1644 0.7499 0.1911; 0.9986 0.6643 0.4445; 0.1496 0.9121 0.4378; 0.9998 0.4997 0.6942; 0.1640 0.7526 0.6942; 0.0005 0.6659 0.9416; 0.1657 0.9167 0.9467; 0.3312 0.0017 0.2000; 0.5007 0.2459 0.1941; 0.3314 0.1818 0.4386; 0.5165 0.4105 0.4463; 0.3312 0.9971 0.7017; 0.5002 0.2335 0.6895; 0.3328 0.1665 0.9458; 0.4979 0.4158 0.9541; 0.3335 0.5008 0.2052; 0.4872 0.7580 0.1859; 0.3330 0.6860 0.4399; 0.5161 0.9122 0.4389; 0.3196 0.5074 0.6938; 0.5003 0.7502 0.6978; 0.3316 0.6663 0.9444; 0.5002 0.9187 0.9446; 0.6689 0.9996 0.1915; 0.8352 0.2473 0.1932; 0.6699 0.1631 0.4422; 0.8343 0.4143 0.4428; 0.6687 0.9971 0.6939; 0.8328 0.2495 0.6932; 0.6673 0.1665 0.9434; 0.8347 0.4150 0.9429; 0.6691 0.4858 0.1903; 0.8480 0.7580 0.1891; 0.6684 0.6659 0.4520; 0.8342 0.9156 0.4433; 0.6811 0.5065 0.6936; 0.8358 0.7522 0.6958; 0.6677 0.6668 0.9499; 0.8342 0.9181 0.9424"}}, "run_times": ["one phase's search with PET-MAD, and its r²SCAN+rVV10 relaxations in our DFT code (96 atoms): 147 s on 4 vCPUs (AMD EPYC).", "one phase's search with PET-MAD, and its r²SCAN+rVV10 relaxations in our DFT code (96 atoms): 113 s on 8 vCPUs (AMD EPYC).", "one phase's r²SCAN+rVV10 relaxations in our DFT code as a clamped film, with starts and steps from PET-MAD (96 atoms): 126 s on 4 vCPUs (AMD EPYC).", "r²SCAN+rVV10 relaxations and responses to fields and strains, for 1 phase, in our DFT code (96 atoms): 769 s on 8 vCPUs (AMD EPYC).", "the phases relaxed again in r²SCAN, in our DFT code, with steps from PET-MAD (96 atoms): 92 s on 4 vCPUs (AMD EPYC).", "r²SCAN relaxations and responses to fields and strains, for 1 phase, in our DFT code (96 atoms): 511 s on 8 vCPUs (AMD EPYC).", "the phases relaxed again in PBEsol, in our DFT code, with steps from PET-MAD (96 atoms): 55 s on 4 vCPUs (AMD EPYC).", "PBEsol relaxations and responses to fields and strains, for 1 phase, in our DFT code (96 atoms): 343 s on 8 vCPUs (AMD EPYC).", "the phases relaxed again in LDA, in our DFT code, with steps from PET-MAD (96 atoms): 59 s on 4 vCPUs (AMD EPYC).", "LDA relaxations and responses to fields and strains, for 1 phase, in our DFT code (96 atoms): 293 s on 8 vCPUs (AMD EPYC).", "HSE06 single points in our DFT code, with a search for lower electronic states (96 atoms): 10 s on one H200."]}